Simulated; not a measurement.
{"formula": "Hg2BeTe3", "space_group": "Cmc2_1", "property": "refractive index and optical absorption", "method": {"name": "r²SCAN+rVV10 by independent particles, moved to HSE06's gap, without excitons, local fields, phonons or spin–orbit coupling", "program": "dft", "known_error": "In our tests on 54 crystals with direct gaps over 1.2 eV, it missed the refractive index measured below the gap by 3% on average, while Abbe numbers were about a quarter too high, and absorption near the edge was often only half the measured."}, "notes": ["If p, d or f levels of Hg and Te form a band edge, spin–orbit coupling mixes them, which can shrink the spread between polarisations.", "The onsets share the error of HSE06's gap. In our tests on 150 semiconductors to which it gave 1 to 4 eV, HSE06 missed the measured gap by 0.3 eV on average, and was up to about 1 eV too narrow in ionic ones.", "The remaining notes are on the crystal's structure and ground state.", "Without spin–orbit coupling, a narrow gap in r²SCAN+rVV10 of a compound of Sb, Te, Hg or Tl can be too wide as well as too narrow.", "With spin–orbit coupling a gap in r²SCAN+rVV10 is usually too narrow, so it needn't be nearer the real one than the gap without."], "caution": "Some of these results are doubtful; see the notes after them.", "structure": {"cell": {"a": 13.102, "b": 7.596, "c": 7.195}, "sites": [["Hg", "8b", 0.1584, 0.1696, 0], ["Be", "4a", 0, 0.3459, 0.494], ["Te", "4a", 0, 0.3686, 0.8377], ["Te", "8b", 0.1506, 0.1866, 0.391]], "relaxed_in": "r²SCAN+rVV10", "starting_structure": "a calculated one from the Open Quantum Materials Database"}, "values": {"refractive_index_at_long_wavelengths": 3.1, "electronic_permittivity": 9.59, "refractive_index_at_589_nm": 3.65, "refractive_index_at_589_nm_by_polarisation": {"along a": 3.7, "along b": 3.71, "along c": 3.54}, "birefringence_at_long_wavelengths": 0.075, "birefringence_at_589_nm": 0.176, "abbe_number": null, "onset_of_direct_absorption_at_1_per_μm_eV": 1.33, "onset_above_band_gap_eV": 0.11, "onset_of_direct_absorption_at_10_per_μm_eV": 2.34, "direct_absorption_at_589_nm_per_μm": 5.6, "efficiency_of_an_ideal_solar_cell_0.5_μm_thick_by_direct_absorption_percent": 29.6}, "ground_state": {"method": "r²SCAN+rVV10", "program": "dft", "energy_above_hull_meV_per_atom": 13, "magnetic_order": "none"}, "notes_on_the_results": {"notes": ["Every transition is moved up by 0.41 eV, which makes the least direct gap 1.22 eV, as in HSE06. That is also its band gap.", "The transition across r²SCAN+rVV10's least direct gap, at Γ, is allowed: its Kane energy 2|p|²/m is 3.48 eV, as a mean over polarisations (10 along a, 0.00 along b and 0.00 along c). Another strong transition lies only 0.06 eV higher, and isn't counted.", "Some polarisation reaches 1 per μm at 1.26 eV, and at 1.47 eV all of them do, a spread of 0.21 eV. By axis, it is first reached at 1.26 eV along a, 1.32 eV along b and 1.47 eV along c.", "Up to 8 eV, the mean ε₂, smoothed, has peaks of 14 at 3.0 eV and 11 at 5.9 eV.", "Light of 589 nm lies above the direct gap, so the index there is the real part of a complex one, which we haven't tested and which can change fast with the wavelength. The mean index rises by 0.5397 from 656 to 486 nm, for an Abbe number of 4.9, which doesn't count, since the crystal absorbs at or near those wavelengths.", "Sunlight (AM1.5G) offers 39.0 mA/cm² above the band gap of 1.22 eV, of which a film 500 nm thick on a mirror, with no reflection at its front, absorbs 34.9. With only the radiative loss of a perfect absorber with that gap, a film's efficiency would be 29.6%.", "Spin–orbit coupling, which is left out, narrows the least direct gap by 0.29 eV, and may move the onsets by as much. The absorption at 589 nm could then be much stronger."]}, "run_times": {"this_property": ["HSE06 single point with band energies (12 atoms, 48 k-points, bands at 1 k-point): 55 s on 16 vCPUs (AMD EPYC).", "r²SCAN+rVV10 single point with independent-particle optics, 2 runs (12 atoms, 90 k-points): 45 s (1 k-point for the optics, 20 empty bands) and 13 min (63 empty bands) on 4 vCPUs (AMD EPYC).", "Together these used 69 vCPU-minutes."]}}